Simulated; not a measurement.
{"formula": "Sr4In3Sn", "space_group": "Pmm2", "property": "Mössbauer parameters", "of": {"nucleus": "119Sn"}, "method": {"name": "r²SCAN", "program": "dft", "known_error": "These runs use the DFT code's usual PAW data, as the ground state did."}, "notes": ["The parameters are for atoms at rest. Velocities are for the γ ray of 23.87 keV. The splitting has the sign of eQVzz, for the excited level's tabulated quadrupole moment Q of −132 mb (Stone, IAEA, INDC(NDS)-0833, 2021).", "The hyperfine field rests on the calculated magnetic order, leaves out its orbital and dipolar parts, and isn't given as a value. At Sb in Pd₂MnSb it was 15% too large (Phys. Rev. C 13, OSTI 7362589).", "The isomer shift is against CaSnO₃ or SnO₂, from the density at the nucleus by a straight line that is fitted to the measured shifts of 27 sites. How well it ranks similar crystals hasn't been tested.", "Spin–orbit coupling is left out, which can move the gradients at and beside In and Sn. In our tests it moved some heavy elements' by next to nothing, and Bi's in Bi₂Se₃ by over half.", "The gradients are those of the magnetic state, whose order, uneven filling of the orbitals or slight distortion can give a site a gradient or an asymmetry that the structure's symmetry forbids."], "caution": "The crystal's structure or ground state is in some doubt; see the notes after the results.", "values": {"sites": {"Sn": {"isomer_shift_mm_per_s": 1.93, "quadrupole_splitting_mm_per_s": 1.02, "Vzz_1e21_V_per_m2": -11.3, "asymmetry": 0.75, "Vzz_axis": "along b", "contact_hyperfine_field_T": null}}}, "structure": {"cell": {"a": 4.779, "b": 4.794, "c": 12.519}, "sites": [["Sr", "1a", 0, 0, 0], ["Sr", "1b", 0, 0.5, 0.4939], ["Sr", "1c", 0.5, 0, 0.2745], ["Sr", "1d", 0.5, 0.5, 0.7845], ["In", "1a", 0, 0, 0.7104], ["In", "1b", 0, 0.5, 0.2101], ["In", "1c", 0.5, 0, 0.5662], ["Sn", "1d", 0.5, 0.5, 0.0652]], "relaxed_in": "r²SCAN", "starting_structure": "a calculated one from the Alexandria database"}, "ground_state": {"method": "r²SCAN", "program": "dft", "energy_above_hull_meV_per_atom": 25, "magnetic_order": "antiferromagnetic"}, "notes_on_the_results": {"notes": ["At Sn the calculation gives a contact hyperfine field of zero.", "The remaining notes are on the crystal's structure and ground state.", "Only some starts reach its moments, and DFT often gives such a metal moments that the real one lacks, so this one's may not be real."]}, "run_times": {"this_property": ["r²SCAN single point with electric field gradients (16 atoms, 360 k-points, spin-polarised): 2.0 min on 16 vCPUs (Intel Xeon).", "r²SCAN single point with electric field gradients on a coarser k-mesh as a check (16 atoms, 168 k-points, spin-polarised): 48 s on 16 vCPUs (Intel Xeon).", "Together these used 45 vCPU-minutes."]}}